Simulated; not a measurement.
{"formula": "C20H14F2N2", "space_group": "P2_1/c", "property": "Bader charges", "method": {"name": "r²SCAN+rVV10, with Bader's analysis of the density", "program": "our DFT code", "known_error": "In our tests on over 100 crystals, our DFT code's and VASP's mean charges of an element differed by 0.01 e in the median, and by about 0.3 e at most, in perchlorates, where our DFT code's match a calculation with all the electrons."}, "notes": ["Sites are numbered by element in the order of the structure's list, and are given only where an element's atoms differ by 0.05 e or more.", "A Bader charge is not an oxidation state: in a salt it's usually smaller, and in an alloy it also counts how the atoms share the space.", "Our own script averages the atoms' charges, and gives any maximum of the density on a bond between two like atoms of a non-metal or metalloid to those atoms."], "caution": "The crystal's structure or ground state is in some doubt; see the notes after the results.", "values": {"mean_charges_e": {"C": 0.15, "H": 0.07, "N": -1.3, "F": -0.69}, "charges_of_unlike_sites_e": {"C1": -0.03, "C2": 0.43, "C3": -0.04, "C4": 0.73, "C5": -0.03, "C6": 0.03, "C7": -0.03, "C8": 0.46, "C9": -0.02, "C10": 0.02}, "mean_basin_volumes_Å3": {"C": 10.2, "H": 6.8, "N": 15.5, "F": 15.6}}, "structure": {"cell": {"a": 6.77, "b": 11.193, "c": 10.049, "beta": 104.78}, "sites": [["C", "4e", 0.0545, 0.1065, 0.4496], ["C", "4e", 0.0672, 0.5252, 0.142], ["C", "4e", 0.1221, 0.0821, 0.5885], ["C", "4e", 0.1949, 0.0189, 0.874], ["C", "4e", 0.23, 0.6291, 0.5654], ["C", "4e", 0.257, 0.5138, 0.5184], ["C", "4e", 0.2823, 0.6558, 0.7047], ["C", "4e", 0.3412, 0.0715, 0.1181], ["C", "4e", 0.3643, 0.5672, 0.8006], ["C", "4e", 0.3951, 0.0476, 0.2575], ["H", "4e", 0.0982, 0.1887, 0.4077], ["H", "4e", 0.2082, 0.1136, 0.851], ["H", "4e", 0.22, 0.1462, 0.6547], ["H", "4e", 0.1635, 0.6962, 0.4893], ["H", "4e", 0.2562, 0.7447, 0.7397], ["H", "4e", 0.4035, 0.5876, 0.9096], ["H", "4e", 0.4601, 0.1182, 0.3291], ["N", "4e", 0.1247, 0.5588, 0.2801], ["F", "4e", 0.3739, 0.1829, 0.0764]], "relaxed_in": "r²SCAN+rVV10", "starting_structure": "a measured one from the Crystallography Open Database"}, "ground_state": {"method": "r²SCAN+rVV10", "program": "our DFT code", "energy_above_hull_meV_per_atom": 282, "magnetic_order": "none"}, "notes_on_the_results": {"notes": ["The remaining notes are on the crystal's structure and ground state.", "Its volume ends 6% smaller than in the measured structure from which it began. The calculation leaves out thermal and zero-point expansion.", "In our tests on crystals of molecules, so narrow a gap in r²SCAN+rVV10 was typically 25 to 40% narrower than HSE06's, which may itself be too narrow."]}, "run_times": {"this_property": ["Our DFT code, r²SCAN+rVV10 single point with Bader charges (76 atoms, 60 k-points): 65 s on 16 vCPUs (Intel Xeon)."]}}